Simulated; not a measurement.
{"formula": "Ga27As26N", "space_group": "P1", "property": "point defect", "of": {"defect": "interstitial H"}, "method": {"name": "DD-RSH-CAM supercell at one k-point, with the atoms held where r²SCAN left them after a search in PBEsol, and corrected for its size", "program": "VASP 6.6.1, with our DFT code for the band gap and the permittivities, and pydefect 0.10.1 for the correction"}, "notes": ["Charges from +1 to −1 were calculated, in a supercell of 108 atoms whose images lie 13.8 Å apart. There, at one mean-value k-point, away from Γ, VASP relaxed twelve defect structures with PBEsol, and then, with r²SCAN, the best at each charge that the defect held. A relaxation stops, often at its first step in the second functional, once it is predicted to gain under 4 meV more in the first or 8 meV in the second, and that gain is counted. One that runs out of steps may have up to 50 meV left. The size correction (after Kumagai and Oba) uses a static permittivity of 14.1.", "VASP then ran DD-RSH-CAM on four of the defect's structures and on the perfect cell, with the atoms held. Those are the states that were stable in r²SCAN or might become so, and the hybrid hasn't tested any other charge. The valence-band top is the perfect cell's highest level, moved by r²SCAN's step from its k-point to the true top, and the gap of 1.2 eV is DD-RSH-CAM's by our DFT code. DD-RSH-CAM's share of exact exchange falls from 100% at short range to 8% at long range, which is the inverse of the crystal's electronic permittivity, and is half way between at 0.4 Å.", "But for a few atoms, the crystal's cell is nearly 27 copies of a smaller one. The smaller cell's bands and phonon branches are folded into this one's zone, so a gap may be direct, or a state or mode lie at Γ, only by that folding.", "Only its likeliest places were calculated, so a lower one may have been missed. Only the nearest neighbours are listed, so longer bonds may be left out."], "values": {"host_band_gap_eV": 1.18, "stable_charges": [1, 0], "transition_levels": [{"charges": "+1/0", "above_valence_band_eV": 1.05, "below_conduction_band_eV": 0.13}]}, "structure": {"cell": {"a": 6.882, "b": 13.181, "c": 14.335, "alpha": 67.9, "beta": 85.42, "gamma": 85.01}, "sites": [["Ga", "1a", 0, 0, 0], ["Ga", "1a", 0.0177, 0.1609, 0.4059], ["Ga", "1a", 0.0405, 0.0774, 0.6989], ["Ga", "1a", 0.1148, 0.2237, 0.1156], ["Ga", "1a", 0.1475, 0.2975, 0.8168], ["Ga", "1a", 0.1812, 0.3713, 0.5194], ["Ga", "1a", 0.2198, 0.4449, 0.2231], ["Ga", "1a", 0.2599, 0.5225, 0.9256], ["Ga", "1a", 0.2938, 0.5942, 0.6295], ["Ga", "1a", 0.3386, 0.6636, 0.334], ["Ga", "1a", 0.3704, 0.7435, 0.0373], ["Ga", "1a", 0.4067, 0.8224, 0.7366], ["Ga", "1a", 0.4372, 0.8952, 0.4421], ["Ga", "1a", 0.482, 0.9686, 0.1477], ["Ga", "1a", 0.5194, 0.041, 0.8449], ["Ga", "1a", 0.573, 0.1292, 0.5289], ["Ga", "1a", 0.605, 0.1901, 0.2831], ["Ga", "1a", 0.6293, 0.2587, 0.9705], ["Ga", "1a", 0.6667, 0.3339, 0.6692], ["Ga", "1a", 0.7044, 0.3786, 0.3759], ["Ga", "1a", 0.7416, 0.4822, 0.0754], ["Ga", "1a", 0.7755, 0.5571, 0.7779], ["Ga", "1a", 0.8087, 0.6281, 0.4793], ["Ga", "1a", 0.8485, 0.6998, 0.1887], ["Ga", "1a", 0.8888, 0.7797, 0.8882], ["Ga", "1a", 0.9213, 0.8525, 0.5898], ["Ga", "1a", 0.9612, 0.9253, 0.2972], ["As", "1a", 0.0252, 0.804, 0.0298], ["As", "1a", 0.0615, 0.8817, 0.7291], ["As", "1a", 0.0897, 0.9627, 0.4333], ["As", "1a", 0.1371, 0.0294, 0.1391], ["As", "1a", 0.1745, 0.1032, 0.8408], ["As", "1a", 0.2103, 0.1797, 0.5378], ["As", "1a", 0.2466, 0.2488, 0.259], ["As", "1a", 0.2868, 0.3262, 0.9562], ["As", "1a", 0.3226, 0.3991, 0.6586], ["As", "1a", 0.368, 0.4664, 0.363], ["As", "1a", 0.3983, 0.5482, 0.066], ["As", "1a", 0.4342, 0.6257, 0.7666], ["As", "1a", 0.4671, 0.6983, 0.4716], ["As", "1a", 0.5096, 0.7718, 0.1768], ["As", "1a", 0.5456, 0.8452, 0.8783], ["As", "1a", 0.5833, 0.927, 0.577], ["As", "1a", 0.6216, 0.9983, 0.2883], ["As", "1a", 0.6572, 0.0671, 0.9875], ["As", "1a", 0.6947, 0.1435, 0.6832], ["As", "1a", 0.7669, 0.2855, 0.1136], ["As", "1a", 0.8032, 0.3612, 0.8104], ["As", "1a", 0.836, 0.4308, 0.5079], ["As", "1a", 0.8742, 0.5021, 0.2193], ["As", "1a", 0.9155, 0.5848, 0.917], ["As", "1a", 0.9494, 0.6567, 0.6188], ["As", "1a", 0.9932, 0.7295, 0.3248], ["N", "1a", 0.7264, 0.2146, 0.3984]], "relaxed_in": "r²SCAN", "starting_structure": "a calculated one from the Open Quantum Materials Database"}, "ground_state": {"method": "r²SCAN", "program": "our DFT code", "energy_above_hull_meV_per_atom": 28, "magnetic_order": "none"}, "notes_on_the_results": {"notes": ["As the Fermi level rises through the gap, the defect's charge goes from +1 to 0. (+1/0) lies 1.05 eV above the valence-band top and 0.13 eV below the conduction-band bottom. No negative state was found to be stable in the gap (though the crossing (0/−1) lies only 0.36 eV inside the conduction band).", "Counting from the valence-band top, the study from r²SCAN's energies, in HSE06's gap of 1.1 eV, has (+1/0) at 0.86 eV. That puts (+1/0) 0.20 eV below HSE06's conduction-band bottom.", "At a charge of +1, it has 1 N at 1.03 Å, and one Ga atom has moved 1.0 Å away from it. At a charge of 0, with one unpaired electron and 45% of the atoms' spin on one Ga, it has 1 N at 1.05 Å.", "The remaining notes are on the crystal's structure and ground state.", "At its size, the gap in r²SCAN is typically 20 to 40% too narrow, by our tests, and can be under half the real one."], "on_the_method": {"known_error": "This sort of defect wasn't checked systematically, but donors' levels deeper than 0.1 eV were 0.4 eV from measured ones on average, and anion vacancies' 0.2 eV."}}, "run_times": {"this_property": ["Our DFT code, r²SCAN DFPT permittivity and Born charges with their ground state (54 atoms, 36 k-points, further k-points of its own for the field's response): 23 min on 16 vCPUs (AMD EPYC).", "Our DFT code, RPA@r²SCAN dielectric matrix at one q-point with its ground state (54 atoms, 2 k-points, 5,000 empty bands, 100 eV screening cutoff): 19 min on 16 vCPUs (AMD EPYC).", "Our DFT code, DD-RSH-CAM single point (54 atoms, 4 k-points): 9.9 min on 32 vCPUs (Intel Xeon).", "Our DFT code, r²SCAN single point (54 atoms, 12 k-points): 3.2 min on 4 vCPUs (Intel Xeon Platinum 8375C).", "Our DFT code, HSE06 single point (54 atoms, 4 k-points): 11 min on 32 vCPUs (AMD EPYC).", "Our DFT code, r²SCAN single point with band energies (54 atoms, 20 k-points, bands at 4 k-points): 61 s on 16 vCPUs (AMD EPYC).", "Our DFT code, r²SCAN DFPT Γ-point phonons, permittivity and Born charges with their ground state (54 atoms, 36 k-points, further k-points of its own for the field's response): 2.4 h on 16 vCPUs (AMD EPYC).", "pydefect, finite-size charge corrections, 19 runs: 2 to 7 s each on 4 vCPUs, summing to 59 s.", "Its runs, timed or not, include those on the perfect crystal, and the semilocal search for the defect's structures."]}}